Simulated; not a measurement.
{"formula": "Cs3Tl2NpCl9", "space_group": "P-3m1", "property": "band gap", "method": {"name": "HSE06, without phonons or spin–orbit coupling", "program": "dft", "known_error": "We have no test on such magnets, and in our tests on four magnetic dioxides of actinides HSE06 missed the measured gap by 0.3 eV on average."}, "notes": ["Whether the gap is direct is judged in the zone of the magnetic cell, which is twice as large as the crystal's primitive cell and folds its bands.", "Spin–orbit coupling, which is left out, splits a partly filled f shell, and may change this gap markedly.", "The remaining notes are on the crystal's structure and ground state.", "A partly filled 5f shell has several states in r²SCAN, and a calculation can end in one that is up to 0.1 eV per atom above the lowest, with another gap and another ranking of the magnetic orders.", "The ground state's moments on neptunium are the spins alone, without the orbital moments that spin–orbit coupling brings. The real moments on neptunium, and their order, may be quite different, or they may vanish.", "r²SCAN puts the filled 5f levels of neptunium too high and the empty ones too low, so the real gap may be much wider than r²SCAN's, as it was by 1.5 to 2 eV in our tests of three dioxides.", "r²SCAN+rVV10 can choose the wrong magnetic order, or give one to a crystal that really has none."], "caution": "The crystal's structure or ground state is in some doubt; see the notes after the results.", "values": {"band_gap_eV": 1.64, "gap_type": "indirect", "least_direct_gap_eV": 1.69, "band_gap_with_spin_orbit_eV": null}, "structure": {"cell": {"a": 8.147, "c": 9.894}, "sites": [["Cs", "1a", 0, 0, 0], ["Cs", "2d", "1/3", "2/3", 0.2684], ["Tl", "2d", "1/3", "2/3", 0.8279], ["Np", "1b", 0, 0, 0.5], ["Cl", "3e", 0.5, 0, 0], ["Cl", "6i", 0.1483, 0.8517, 0.6559]], "relaxed_in": "r²SCAN+rVV10", "starting_structure": "a calculated one from the Alexandria database"}, "ground_state": {"method": "r²SCAN+rVV10", "program": "dft", "energy_above_hull_meV_per_atom": 82, "band_gap_eV": 0.88, "band_gap_with_spin_orbit_eV": 0.91, "magnetic_order": "antiferromagnetic"}, "notes_on_the_results": {"notes": ["HSE06 with spin–orbit coupling isn't set up here for magnets. The change that the coupling makes in r²SCAN+rVV10 would leave a gap of 1.67 eV, but what it does to this partly filled shell there needn't hold in HSE06.", "The remaining notes are on the crystal's structure and ground state.", "The ground state's band edges weren't searched for again with spin–orbit coupling, so its gap with that may be too wide."]}, "run_times": {"this_property": ["HSE06 single point with band energies, 2 runs (30 atoms, 4 k-points, bands at 6 k-points, spin-polarised): 15 to 19 min each on 32 vCPUs (Intel Xeon).", "PBEsol+U single point, 2 runs (30 atoms, 4 k-points, spin-polarised): 45 s to 1.7 min each on 4 vCPUs (Intel Xeon).", "PBEsol+U search for the lowest filling of the orbitals (30 atoms, 4 k-points, spin-polarised, light settings): 13 min on 4 vCPUs (Intel Xeon).", "Together these used 19 vCPU-hours."]}}